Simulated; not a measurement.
{"formula": "Pd4PtCu3", "space_group": "Immm", "property": "orbital make-up of the electronic states", "method": {"name": "r²SCAN, with Löwdin's projections of the states", "program": "our DFT code", "known_error": "In our tests on 61 crystals, our DFT code and VASP agreed within 0.05 eV on a centre and 1 point on a share nine times in ten, but another choice of orbitals often changes a share by 10 to 60% of itself, and typically moves a centre by 0.1 eV, or by 0.3 for an early metal's d and 0.7 for a metal's p."}, "notes": ["Our DFT code projects the states on free atoms' orbitals, made orthogonal by Löwdin's method, and our own script averages over energy, so counts and shares are approximate.", "A shell's centre is the mean energy of the middle 80% of its filled states, over all its element's atoms, and its marks are the means around their 10% and 90% points. Its count includes its share of the bonds, so a formally empty shell has one too.", "Energies are from the Fermi level, and states are counted down to −12 eV. A shell may have gaps between its marks, so its centre is a mean and needn't be a level. Weight in a distant band can pull a mark far out, and the centre too.", "Densities of states are of both spins, and are converged to about 5%, except beside narrow peaks and in dips. Those at the Fermi level are averaged over about 0.1 eV, so beside a steep edge they take in its tail.", "The rest of the states lies in shells that aren't named, such as most elements' outer s, or in no orbital, as between the atoms. Most metals' empty p shells aren't projected on, so their neighbours' counts and shares take in part of that weight.", "These states are calculated without spin–orbit coupling, which would split Pt 5d."], "structure": {"cell": {"a": 2.824, "b": 4.386, "c": 17.756}, "sites": [["Pd", "4i", 0, 0, 0.2652], ["Pd", "4j", 0.5, 0, 0.1304], ["Pt", "2a", 0, 0, 0], ["Cu", "2c", 0.5, 0.5, 0], ["Cu", "4j", 0.5, 0, 0.3877]], "relaxed_in": "r²SCAN", "starting_structure": "a calculated one from the Alexandria database"}, "values": {"filled_shells": {"Pd 4d": {"electrons_per_atom": 9.4, "centre_eV": -2.55, "lower_mark_eV": -4.7, "upper_mark_eV": -0.5}, "Pt 5d": {"electrons_per_atom": 9.1, "centre_eV": -3.09, "lower_mark_eV": -5.3, "upper_mark_eV": -0.7}, "Cu 3d": {"electrons_per_atom": 9.8, "centre_eV": -2.27, "lower_mark_eV": -4.0, "upper_mark_eV": -1.0}}, "states_at_the_fermi_level_per_eV_per_atom": 0.79, "mean_states_per_eV_per_atom_in_ranges_from_the_fermi_level": {"−1.5 to 0 eV": 1.81, "−0.3 to 0 eV": 1.06, "0 to 0.3 eV": 0.54, "0 to 1.5 eV": 0.34}, "shares_at_the_fermi_level_percent": {"Pd 4d": 65, "Pt 5d": 17, "Cu 3d": 8, "the rest": 10}, "states_at_the_fermi_level_per_eV_per_atom_of_its_element": {"Pd 4d": 1.03, "Pt 5d": 1.05, "Cu 3d": 0.17}}, "ground_state": {"method": "r²SCAN", "program": "our DFT code", "energy_above_hull_meV_per_atom": 51, "magnetic_order": "none"}, "notes_on_the_results": {"notes": ["Within 1.5 eV of the Fermi level the density of states, per eV and atom and averaged over about 0.1 eV, is highest (2.59) at the lower end of that range. Within 1.5 eV of the Fermi level it is lowest (0.25) at +1.45 eV.", "The remaining notes are on the crystal's structure and ground state.", "Another structure of this formula, one from Alexandria in space group Pmma, lies 28 meV per atom below the crystal."]}, "run_times": {"this_property": ["Our DFT code, r²SCAN single point with density of states (8 atoms, 13×13×13 k-mesh, 23×23×23 k-mesh for the density of states): 2.3 min on 16 vCPUs (Intel Xeon)."]}}